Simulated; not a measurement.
{"formula": "Ag3InCl8", "space_group": "C2/m", "property": "plasma frequency and Fermi velocity", "method": {"name": "r²SCAN+rVV10", "program": "The DFT code and BoltzTraP2 26.3.1", "known_error": "In our tests on 28 metals, its plasma frequencies missed the measured ones by 13% in the median and were mostly too high, most of all in the magnets Fe and FeSn, at 1.7 and 2.6 times the measured."}, "notes": ["BoltzTraP2 interpolated the bands from 553 irreducible k-points. The sums over the Fermi surface are at 300 K, without spin–orbit coupling. The plasma frequency is Drude's, unscreened. All electrons are taken to have one mean free path λ, which isn't calculated. Correlations that make electrons heavier are left out.", "These are the figures of the magnetic order that is given, and can change much with that order.", "The remaining notes are on the crystal's structure and ground state.", "Without a U, r²SCAN+rVV10 can turn an insulating oxide or halide with moments into a metal.", "r²SCAN+rVV10 can give a metal moments that are too large, or that the real one lacks, and can choose the wrong order."], "caution": "The crystal's structure or ground state is in some doubt; see the notes after the results.", "values": {"plasma_frequency_eV": 1.34, "rms_fermi_velocity_1e5_m_per_s": 1.89, "resistivity_times_mean_free_path_1e-16_ohm_m2": 54.1, "lowest_plasma_frequency_eV": 0.37, "highest_plasma_frequency_eV": 1.69, "resistivity_times_mean_free_path_along_best_axis_1e-16_ohm_m2": 33.8, "resistivity_times_mean_free_path_along_worst_axis_1e-16_ohm_m2": 575, "spin_polarisation_of_current_percent": -26}, "structure": {"cell": {"a": 12.713, "b": 7.337, "c": 6.979, "beta": 117.52}, "sites": [["Ag", "2a", 0, 0, 0], ["Ag", "4f", 0.25, 0.25, 0.5], ["In", "2b", 0, 0.5, 0], ["Cl", "4i", 0.2545, 0, 0.268], ["Cl", "4i", 0.2704, 0, 0.7826], ["Cl", "8j", 0.0096, 0.2534, 0.7593]], "relaxed_in": "r²SCAN+rVV10", "starting_structure": "a calculated one from the Alexandria database"}, "ground_state": {"method": "r²SCAN+rVV10", "program": "dft", "energy_above_hull_meV_per_atom": 27, "magnetic_order": "ferrimagnetic", "kind_of_order_is_decided_in_this_method": false}, "notes_on_the_results": {"notes": ["The plasma frequency is 1.69 eV along c, 1.54 along b and 0.37 normal to the bc plane, with a root mean square of 1.34.", "The resistivity times λ is 33.8 × 10⁻¹⁶ Ω m² along c, 41.4 along b and 575 normal to the bc plane, with a harmonic mean of 54.1.", "The mean plasma frequency is 0.81 eV for the majority spin and 1.06 eV for the minority spin, which add in squares. In these sums the two spins have 0.17 and 0.29 states per eV and atom, with root-mean-square velocities of 1.89 and 1.89 × 10⁵ m/s. With one relaxation time, the current's spin polarisation is 26%, in favour of the minority spin.", "The remaining notes are on the crystal's structure and ground state.", "The magnetic order is undecided, since the lowest states are too close to rank with confidence."]}, "run_times": {"this_property": ["r²SCAN+rVV10 single point with band energies, 6 runs (12 atoms, 384 k-points, spin-polarised): from 35 s (bands at 78 k-points) to 63 s (bands at 277 k-points) on 16 vCPUs (Intel Xeon), summing to 5.2 min.", "BoltzTraP2, band interpolation and Boltzmann transport, 3 runs (12 atoms, 8 bands): from 4 s (78 irreducible k-points) to 5 s (553 irreducible k-points) on 4 vCPUs (AMD EPYC), summing to 13 s.", "Together these used 84 vCPU-minutes."]}}